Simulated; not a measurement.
{"formula": "Rb2CO3", "space_group": "P2_1/c", "property": "relaxed structure and ground state", "method": {"name": "AM05", "program": "VASP 6.6.1", "in_general": "The crystal is relaxed with density functional theory in VASP, a plane-wave PAW code, using AM05, a GGA functional, with spin. DFT starts from a learned potential's guess (PET-MAD or PET-OMat) where that lies near the starting structure, and from the starting structure too where the guess goes far. A few collinear magnetic orders are tried wherever a moment survives, and the relaxation keeps the starting symmetry unless such an order lowers it. All this is at 0 K, for perfectly ordered crystals, without zero-point energy, spin–orbit coupling, a Hubbard U or long-range dispersion forces. VASP gives the energies, forces and stresses, and our own optimiser moves the atoms and the cell, with the stress corrected for the finite cutoff."}, "values": {"volume_Å3_per_atom": 18.94, "density_g_per_cm3": 3.37, "band_gap_eV": 3.41, "least_direct_gap_eV": 3.41, "magnetic_order": "none"}, "structure": {"cell": {"a": 5.913, "b": 10.053, "c": 7.681, "beta": 95.28}, "sites": [["Rb", "4e", 0.2437, 0.2221, 0.4792], ["Rb", "4e", 0.2581, 0.5817, 0.3245], ["C", "4e", 0.2474, 0.5846, 0.7351], ["O", "4e", 0.0688, 0.6402, 0.7885], ["O", "4e", 0.2418, 0.0398, 0.1884], ["O", "4e", 0.4321, 0.653, 0.7244]], "relaxed_in": "AM05", "starting_structure": "a measured one from the Crystallography Open Database", "before_relaxation": {"space_group": "P2_1/c", "cell": {"a": 5.875, "b": 10.129, "c": 7.307, "beta": 97.29}, "sites": [["Rb", "4e", 0.2386, 0.2344, 0.4765], ["Rb", "4e", 0.2568, 0.5824, 0.2965], ["C", "4e", 0.2623, 0.5824, 0.7557], ["O", "4e", 0.1015, 0.6343, 0.8344], ["O", "4e", 0.2449, 0.0373, 0.1994], ["O", "4e", 0.4406, 0.6501, 0.7333]]}}, "measured": ["Measured at an unlisted temperature: a = 5.875 Å, b = 10.129 Å, c = 7.307 Å and β = 97.29° (Chemistry - A European Journal 11, 1119, 2005; COD 1536449). The relaxed volume is 5.4% larger. In the measured cell, the relaxed fractional coordinates put the farthest atom 0.37 Å from its measured place. One Rb atom's nearest Rb in the measured crystal lies at 3.65 Å, and in the relaxed one those two lie 3.87 Å apart. Either the calculation or the measurement may be at fault, since published coordinates are often much less sure than the cell."], "notes_on_the_results": {"notes": ["Relaxed Rb₂CO₃: space group P2_1/c, 24 atoms in the primitive cell, 18.94 Å³ per atom, 3.37 g/cm³", "Neighbours: Rb1 has 6 O at 2.81 to 2.98 Å [RbO₆ octahedron, angles 78 to 114°]. Rb2 has 8 O at 2.98 to 3.23 Å and 1 C at 3.16 Å [3 more C at 3.42 to 3.43 Å]. C has 3 O (1 at 1.29 and 2 at 1.30 Å) and 1 Rb at 3.16 Å. O1 has 1 C at 1.29 Å and 4 Rb at 2.81 to 3.03 Å. O2 has 1 C at 1.30 Å and 5 Rb at 2.88 to 3.06 Å. O3 has 1 C at 1.30 Å and 5 Rb at 2.87 to 3.23 Å. The shortest Rb–Rb distance is 3.74 Å.", "DFT ends in this structure both from the starting structure and from a learned potential's guess.", "Elemental C couldn't be calculated in AM05, so there is no formation energy.", "Elemental O couldn't be calculated in AM05, so there is no formation energy.", "Magnetism: no moments survive from a start with parallel spins.", "Band gap (AM05): 3.41 eV, direct, at Γ."]}, "run_times": {"this_calculation": ["VASP, AM05 single point, 3 runs (24 atoms): from 80 s to 5.3 min (both of those: 12 k-points, spin-polarised, light settings) on 32 vCPUs (AMD EPYC), summing to 9.6 min.", "The learned potential PET-OMat, finite-difference Hessian to precondition DFT's relaxation, 2 runs (24 atoms): 10 to 11 s each on 4 vCPUs (Intel Xeon).", "VASP, AM05 relaxation, 2 runs (24 atoms, 9 steps): 8.6 min (12 k-points) and 10 min (8 k-points) on 32 vCPUs (AMD EPYC).", "VASP, AM05 single point with band energies (24 atoms, 24 k-points, bands at 80 k-points): 5.2 min on 32 vCPUs (AMD EPYC).", "Together these used 18 vCPU-hours."]}}